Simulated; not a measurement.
{"material": "amorphous SiO₂/largely crystalline HfO₂ with an oxide layer of 50% B and 50% Ba, at 10.9×10¹⁴ cations/cm²", "family": "thinner and thicker dipole layers between amorphous silica and largely crystalline hafnia", "design": {"dopant": "B", "codopant": "Ba", "share": 50, "cations": 12}, "added_cations_1e14_per_cm2": {"B": 5.44, "Ba": 5.44}, "method": "Learned potentials made this structure. NEP89 quenched the two films, and PET-MAD relaxed them, and then, with every mass set to 25 u, melted the middle of the stack at 5000 K, held it at 3200 K for 4.5 ps, cooled it to 1400 K in 9 ps and then to 100 K, and relaxed it. r²SCAN at 500 eV (PAW, Γ point, dipole correction) then relaxed it for up to 12 steps, towards 0.12 eV/Å. Atoms tagged 0 stayed where the potentials put them, and those tagged 2 moved as one body. The undoped stacks' and crystalline oxides' values were calculated beforehand in the DFT code, with the same PAW files. A threshold shift is the vacuum step of a blank, which is the same stack with a layer of HfO₂, less this stack's. The blank's layer has as many cations as this one. What HSE06 adds to the blank is taken from a blank with eight. No cell was tested for whether bonds still join the silica to the hafnia.", "check_against_measurements": "At this dose the method failed its check. With La, Al and Y, mean shifts from the blank were 0.37 V off, where predicting no shift gives 0.29, though the three came out in the measured order. From the stack with no layer, which wasn't the check's zero, they were 0.20 V off. The measured values were interpolated or scaled from other doses, and the other elements and quantities are unchecked at this one. No measured shift was compared for B. No measured shift was compared for Ba.", "limits": "There is no silicon channel, gate metal or fixed charge, and the layer was put at the interface by hand. The potentials have no explicit long-range electrostatics. PET-MAD's energies favour large dipoles more than r²SCAN's do, so it probably exaggerates differences between layers. The slab's free faces can set its gap. The melt's height is fixed by an assumed volume for each oxide, which the added thickness mostly repeats.", "note": "This is one small glass. Its step scatters from glass to glass by 0.6 to 1.2 V, depending on the layer, so only the mean of many is a prediction. A state's shares are as the DFT code divides it among the atoms, and another division would give other shares.", "zero_of_the_shifts": "The blank only adds HfO₂ to HfO₂, which should shift nothing, yet its vacuum step lies 0.41 ± 0.05 V from that of the stack with no layer, for an unknown cause. So the zero of these shifts is unsure by about that much, and those from the blank were mostly more negative than the measured ones.", "threshold_shift_of_all_cells_V": {"mean": -1.171, "standard_error": 0.091, "cells": 126, "mean_from_the_stack_with_no_layer": -0.758}, "r2SCAN": {"vacuum_step_hafnia_less_silica_eV": -1.381, "slab_gap_eV": 3.686, "highest_filled_state_shares": {"Si": 0.04, "O": 0.94, "Hf": 0.0, "B": 0.0, "Ba": 0.02}, "lowest_empty_state_shares": {"Si": 0.0, "O": 0.42, "Hf": 0.58, "B": 0.0, "Ba": 0.0}, "threshold_shift_V": 0.017, "largest_force_left_eV_per_angstrom": 0.078, "dopants": {"B": {"effective_coordination_number": 2.95, "oxygen_bond_angstrom": 1.37, "share_of_its_oxygens_on_Si": 0.62, "share_of_its_oxygens_on_Hf": 0.12}, "Ba": {"effective_coordination_number": 5.04, "oxygen_bond_angstrom": 2.698, "share_of_its_oxygens_on_Si": 0.48, "share_of_its_oxygens_on_Hf": 0.4}}, "Si_O_Si_bridges": 39, "oxygens_on_one_Si": 18, "O_O_bonds": 0}, "structure_from_the_learned_potentials": {"cell_angstrom": [10.5, 10.5, 30.0], "elements": "Si O O O O Si Si O O O Si O Si O O Si Si O Si Si O O O O O O O Si O O Si O O O O O O O Si O Si Si O O Si O Si O O O O Si O O O O Si O O O Si O O Si O O Si O O Si Si Si O O O O Hf O O Hf Hf O O O O O Hf O O O O O Hf O O O Hf O O O O O O Hf O O Hf Hf Hf O O O O O Hf O O Hf Hf Hf O O Hf O O Hf O O O O Hf Hf O O Hf O Hf O Hf Hf O Hf Hf O B O B O O O B Ba Ba O O O B B Ba B O Ba Ba O O O O O O O Ba", "tags": "111110100100100011010101010011010011110010011010100100100001111001011011112111211211121112121122212211112122121221111112222221212122112222122222111111111111111111111111111", "positions_angstrom": [[9.733, 3.864, 11.376], [8.888, 8.181, 19.169], [2.262, 8.974, 11.582], [9.211, 8.699, 13.177], [0.745, 3.584, 11.962], [1.683, 9.349, 5.736], [9.38, 6.503, 9.488], [3.358, 4.165, 8.332], [4.925, 0.256, 5.493], [8.859, 7.533, 10.659], [9.61, 0.079, 5.92], [5.833, 0.377, 7.96], [3.631, 1.82, 11.132], [0.012, 7.313, 8.612], [5.95, 8.423, 5.164], [5.747, 9.278, 8.23], [7.768, 2.348, 9.805], [3.458, 3.382, 11.621], [7.364, 8.308, 6.008], [6.127, 10.481, 10.956], [2.105, 6.207, 7.579], [7.905, 4.908, 14.782], [8.967, 1.576, 5.742], [8.949, 4.07, 12.803], [4.511, 8.769, 7.285], [5.693, 9.255, 9.865], [7.072, 8.589, 7.591], [4.584, 9.181, 5.691], [9.203, 2.57, 10.618], [2.311, 1.09, 11.712], [1.116, 0.447, 8.041], [4.98, 1.034, 11.475], [8.209, 4.13, 6.432], [3.106, 8.949, 5.013], [0.957, 6.076, 14.916], [2.442, 5.399, 12.776], [7.321, 0.842, 10.332], [0.291, 9.822, 14.528], [8.014, 2.541, 6.664], [8.266, 6.064, 8.333], [9.251, 7.366, 12.259], [0.682, 6.831, 7.207], [0.907, 7.991, 6.129], [0.121, 10.28, 12.156], [5.538, 8.836, 16.403], [1.533, 2.036, 8.026], [0.542, 10.398, 16.062], [8.243, 2.182, 8.236], [1.732, 4.964, 10.129], [2.145, 10.183, 7.048], [6.48, 2.259, 6.256], [1.437, 10.326, 11.197], [10.131, 0.107, 7.478], [10.202, 5.732, 6.552], [9.638, 5.149, 10.356], [7.892, 6.78, 5.839], [8.597, 5.654, 6.783], [3.987, 2.076, 7.066], [8.492, 9.428, 5.6], [2.457, 7.811, 13.657], [2.129, 4.348, 11.571], [3.821, 6.378, 9.565], [6.756, 3.528, 10.092], [5.31, 1.259, 6.697], [0.48, 10.253, 5.042], [3.577, 1.786, 9.544], [3.064, 2.584, 8.264], [1.159, 10.414, 9.602], [4.309, 4.937, 17.941], [2.675, 5.5, 8.899], [5.541, 8.878, 13.357], [1.457, 6.532, 13.476], [2.149, 0.361, 16.073], [8.841, 2.904, 19.155], [1.931, 9.319, 23.174], [0.31, 9.29, 17.237], [7.127, 9.38, 19.517], [0.269, 6.794, 12.388], [8.929, 9.319, 23.172], [3.683, 9.479, 19.713], [1.894, 6.884, 20.854], [3.681, 8.993, 24.986], [6.76, 9.358, 17.371], [3.616, 2.657, 21.118], [8.929, 5.485, 19.438], [1.927, 1.346, 22.972], [0.195, 4.226, 19.367], [2.054, 8.202, 19.208], [3.634, 8.04, 21.221], [5.43, 4.068, 23.172], [8.857, 0.2, 19.206], [8.931, 4.071, 23.175], [5.399, 6.983, 20.973], [7.187, 0.146, 21.259], [3.68, 1.3, 24.926], [0.179, 6.552, 24.937], [3.682, 10.432, 23.456], [1.944, 5.517, 19.373], [7.18, 6.551, 24.932], [1.931, 4.071, 23.171], [3.856, 5.474, 21.175], [0.2, 8.041, 20.919], [3.683, 0.178, 21.334], [5.441, 1.62, 20.884], [0.183, 3.741, 24.985], [0.136, 0.168, 21.209], [5.43, 7.847, 24.562], [0.179, 10.434, 23.457], [7.334, 4.124, 19.739], [7.179, 3.741, 24.987], [0.133, 2.711, 20.949], [0.179, 8.995, 24.985], [8.928, 1.347, 22.975], [6.731, 4.852, 17.89], [3.53, 4.104, 19.664], [0.105, 4.608, 17.447], [1.958, 0.193, 19.333], [8.951, 1.517, 20.805], [8.984, 6.91, 20.84], [8.929, 7.847, 24.563], [8.931, 6.598, 22.978], [3.682, 6.551, 24.934], [5.43, 2.596, 24.562], [5.428, 1.346, 22.976], [0.18, 1.301, 24.928], [1.847, 1.584, 20.812], [7.178, 8.992, 24.986], [5.456, 3.215, 19.493], [5.428, 6.594, 22.978], [4.315, 1.331, 16.412], [8.93, 2.596, 24.561], [1.929, 7.848, 24.566], [0.204, 5.51, 21.293], [6.98, 5.477, 21.224], [0.18, 5.186, 23.463], [5.431, 9.318, 23.17], [3.681, 5.185, 23.461], [7.181, 1.3, 24.933], [0.182, 9.446, 19.366], [7.181, 5.183, 23.46], [1.929, 6.598, 22.981], [1.93, 2.596, 24.558], [7.181, 10.434, 23.459], [3.68, 3.742, 24.986], [5.496, 4.374, 17.539], [4.02, 9.467, 13.11], [3.455, 0.26, 16.434], [5.934, 9.373, 14.888], [3.367, 3.411, 15.506], [8.202, 6.309, 12.884], [10.224, 9.633, 13.301], [7.745, 1.445, 17.006], [5.215, 5.406, 14.542], [1.933, 2.971, 19.206], [5.541, 7.318, 13.052], [4.02, 9.55, 16.882], [4.267, 2.703, 16.148], [8.365, 5.081, 13.546], [8.808, 6.408, 16.843], [2.929, 8.749, 12.762], [5.316, 8.163, 19.333], [2.517, 6.868, 17.005], [5.99, 5.95, 10.429], [10.121, 1.2, 16.198], [5.401, 0.262, 19.378], [7.192, 7.995, 21.071], [5.182, 7.28, 16.322], [7.248, 2.663, 21.177], [6.518, 9.672, 12.305], [5.484, 3.32, 16.606], [0.79, 3.386, 15.252]]}, "structure_after_r2SCAN": {"cell_angstrom": [10.5, 10.5, 30.0], "elements": "Si O O O O Si Si O O O Si O Si O O Si Si O Si Si O O O O O O O Si O O Si O O O O O O O Si O Si Si O O Si O Si O O O O Si O O O O Si O O O Si O O Si O O Si O O Si Si Si O O O O Hf O O Hf Hf O O O O O Hf O O O O O Hf O O O Hf O O O O O O Hf O O Hf Hf Hf O O O O O Hf O O Hf Hf Hf O O Hf O O Hf O O O O Hf Hf O O Hf O Hf O Hf Hf O Hf Hf O B O B O O O B Ba Ba O O O B B Ba B O Ba Ba O O O O O O O Ba", "tags": "111110100100100011010101010011010011110010011010100100100001111001011011112111211211121112121122212211112122121221111112222221212122112222122222111111111111111111111111111", "positions_angstrom": [[9.7, 3.82, 11.299], [8.52, 7.832, 18.792], [1.994, 8.89, 11.584], [9.057, 8.717, 12.986], [0.704, 3.519, 11.895], [1.683, 9.349, 5.736], [9.377, 6.486, 9.463], [3.358, 4.165, 8.332], [4.925, 0.256, 5.493], [8.738, 7.484, 10.585], [9.61, 0.079, 5.92], [5.833, 0.377, 7.96], [3.596, 1.76, 11.128], [0.012, 7.313, 8.612], [5.95, 8.423, 5.164], [5.747, 9.278, 8.23], [7.756, 2.308, 9.796], [3.407, 3.326, 11.612], [7.364, 8.308, 6.008], [6.091, 10.456, 10.932], [2.105, 6.207, 7.579], [7.496, 4.703, 14.494], [8.967, 1.576, 5.742], [8.902, 4.03, 12.705], [4.511, 8.769, 7.285], [5.634, 9.247, 9.848], [7.072, 8.589, 7.591], [4.584, 9.181, 5.691], [9.208, 2.501, 10.568], [2.291, 1.001, 11.698], [1.116, 0.447, 8.041], [4.964, 1.016, 11.49], [8.209, 4.13, 6.432], [3.106, 8.949, 5.013], [0.715, 5.886, 14.693], [2.358, 5.385, 12.646], [7.292, 0.81, 10.317], [0.267, 9.696, 14.261], [8.014, 2.541, 6.664], [8.266, 6.064, 8.333], [9.143, 7.336, 12.172], [0.682, 6.831, 7.207], [0.907, 7.991, 6.129], [-0.064, 10.364, 11.988], [5.252, 8.503, 16.105], [1.533, 2.036, 8.026], [0.327, 10.2, 15.83], [8.243, 2.182, 8.236], [1.689, 4.888, 10.055], [2.145, 10.183, 7.048], [6.48, 2.259, 6.256], [1.333, 10.308, 11.159], [10.131, 0.107, 7.478], [10.202, 5.732, 6.552], [9.624, 5.113, 10.3], [7.892, 6.78, 5.839], [8.597, 5.654, 6.783], [3.987, 2.076, 7.066], [8.492, 9.428, 5.6], [2.334, 7.701, 13.62], [2.078, 4.282, 11.494], [3.766, 6.384, 9.62], [6.768, 3.499, 10.122], [5.31, 1.259, 6.697], [0.48, 10.253, 5.042], [3.571, 1.767, 9.54], [3.064, 2.584, 8.264], [1.155, 10.392, 9.565], [3.881, 4.549, 17.468], [2.675, 5.5, 8.899], [5.44, 8.67, 13.12], [1.307, 6.455, 13.341], [1.913, 0.188, 15.943], [8.423, 2.553, 18.721], [1.527, 8.97, 22.746], [-0.01, 9.028, 16.901], [6.756, 9.035, 19.161], [0.177, 6.812, 12.236], [8.525, 8.97, 22.744], [3.295, 9.135, 19.328], [1.508, 6.524, 20.44], [3.277, 8.643, 24.559], [6.469, 8.986, 17.076], [3.209, 2.332, 20.691], [8.53, 5.132, 19.035], [1.522, 0.997, 22.544], [-0.21, 3.873, 18.946], [1.661, 7.863, 18.833], [3.25, 7.697, 20.826], [5.026, 3.718, 22.745], [8.458, -0.149, 18.811], [8.527, 3.722, 22.748], [5.002, 6.623, 20.553], [6.788, -0.187, 20.858], [3.276, 0.951, 24.499], [-0.225, 6.203, 24.509], [3.278, 10.082, 23.028], [1.548, 5.166, 18.947], [6.776, 6.202, 24.504], [1.527, 3.721, 22.743], [3.452, 5.127, 20.734], [-0.186, 7.681, 20.541], [3.291, -0.147, 20.921], [5.037, 1.288, 20.461], [-0.221, 3.392, 24.558], [-0.263, -0.175, 20.796], [5.026, 7.497, 24.135], [-0.225, 10.084, 23.029], [6.929, 3.779, 19.314], [6.775, 3.392, 24.56], [-0.274, 2.363, 20.522], [-0.225, 8.645, 24.558], [8.524, 0.998, 22.548], [6.289, 4.619, 17.542], [3.12, 3.751, 19.218], [-0.316, 4.274, 17.047], [1.578, -0.151, 18.946], [8.542, 1.186, 20.381], [8.595, 6.552, 20.437], [8.525, 7.498, 24.135], [8.527, 6.249, 22.55], [3.277, 6.201, 24.507], [5.025, 2.246, 24.134], [5.024, 0.997, 22.548], [-0.224, 0.951, 24.501], [1.453, 1.248, 20.392], [6.774, 8.643, 24.559], [5.053, 2.86, 19.06], [5.024, 6.245, 22.551], [4.154, 1.004, 15.965], [8.526, 2.246, 24.134], [1.525, 7.499, 24.138], [-0.189, 5.156, 20.87], [6.586, 5.123, 20.809], [-0.224, 4.836, 23.035], [5.027, 8.968, 22.742], [3.277, 4.835, 23.033], [6.777, 0.95, 24.505], [-0.2, 9.101, 19.012], [6.776, 4.833, 23.033], [1.525, 6.249, 22.554], [1.526, 2.246, 24.13], [6.777, 10.084, 23.031], [3.276, 3.392, 24.558], [5.117, 4.077, 17.101], [3.932, 9.274, 12.865], [3.24, -0.01, 16.123], [5.772, 9.099, 14.667], [3.141, 3.01, 14.964], [8.15, 6.275, 12.852], [10.091, 9.623, 13.092], [7.408, 1.039, 16.547], [4.878, 5.118, 14.114], [1.53, 2.613, 18.769], [5.472, 7.135, 12.722], [3.755, 9.253, 16.542], [4.047, 2.368, 15.658], [8.168, 4.982, 13.388], [8.409, 6.144, 16.533], [2.77, 8.622, 12.68], [4.912, 7.806, 18.92], [2.272, 6.614, 16.668], [6.016, 5.952, 10.29], [9.856, 0.967, 15.917], [5.012, -0.085, 18.981], [6.792, 7.637, 20.674], [4.879, 6.964, 15.957], [6.844, 2.328, 20.759], [6.467, 9.588, 12.236], [5.213, 3.051, 16.148], [0.547, 3.109, 14.951]]}, "run_times": ["melt and quench of 2 cells with the learned potential PET-MAD, 64 runs (171 atoms): 2,115 to 7,243 s each on 4 vCPUs (AMD EPYC, Intel Xeon).", "r²SCAN relaxation, 126 runs (171 atoms): 145 to 894 s each on 16 vCPUs (AMD EPYC, Intel Xeon).", "HSE06 single point, 4 runs (171 atoms): 556 to 896 s each on 16 vCPUs (AMD EPYC, Intel Xeon)."]}